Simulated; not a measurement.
{"formula": "Ca2ZnGa", "space_group": "P4/mmm", "property": "relaxed structure and formation energy", "method": {"name": "r²SCAN", "program": "dft", "known_error": "On alloys and other crystals with few anions or none in our tests, it missed measured formation enthalpies by 0.05 eV per atom and volumes by 1.5% on average. Its competing phases and elements may have used any of our builds. Put on one zero, their energies agreed within 0.13 meV per atom in nine of ten, but about one magnetic run in fifty ended in another state."}, "notes": ["A learned potential took the relaxation's first steps, and DFT finished it. No distortion of lower symmetry was looked for, except any that an order of spins or orbitals brings, so the crystal may be unstable against one.", "The hull is built from a list of measured and predicted phases of these elements, in the same method. Most of those were relaxed by a learned potential and then loosely by DFT, which in a few left the potential's cell as it was.", "The states at the Fermi level are averaged over about 0.1 eV.", "The formation energy is relative to fcc Ca, hcp Zn and α-Ga."], "caution": "Some of these results are doubtful; see the notes after them.", "structure": {"cell": {"a": 5.201, "c": 3.593}, "sites": [["Ca", "2e", 0, 0.5, 0.5], ["Zn", "1a", 0, 0, 0], ["Ga", "1c", 0.5, 0.5, 0]], "relaxed_in": "r²SCAN", "before_relaxation": {"source": "a calculated one from the Alexandria database", "space_group": "P4/mmm", "cell": {"a": 5.22, "c": 3.644}, "sites": [["Ca", "2e", 0, 0.5, 0.5], ["Zn", "1a", 0, 0, 0], ["Ga", "1c", 0.5, 0.5, 0]]}}, "values": {"formation_energy_eV_per_atom": -0.372, "energy_above_hull_meV_per_atom": 36, "cohesive_energy_eV_per_atom": 2.49, "band_gap_eV": 0.0, "states_at_fermi_level_per_eV_per_atom": 0.44, "unenhanced_sommerfeld_coefficient_mJ_per_K2_per_mol_of_atoms": 1.03, "density_g_per_cm3": 3.68, "volume_Å3_per_atom": 24.29, "magnetic_order": "none", "dimensions_of_bonding": 3, "is_polar": false, "nearest_neighbours_Å": {"Ca–Ga": 3.16, "Ca–Zn": 3.16}, "neighbours": {"Ca": "4 Zn at 3.16 Å, 4 Ga at 3.16 Å and 6 Ca (2 at 3.59 and 4 at 3.68 Å)", "Zn": "8 Ca at 3.16 Å", "Ga": "8 Ca at 3.16 Å"}, "shortest_distances_of_other_pairs_Å": {"Zn–Zn": 3.59, "Ga–Ga": 3.59, "Zn–Ga": 3.68}, "lowest_mixture_of_other_formulas": [{"formula": "Ca8Ga7", "space_group": "P2_13", "share_of_atoms": 0.399, "formation_energy_eV_per_atom": -0.519, "structure_is_by_analogy": true}, {"formula": "CaZn2", "space_group": "Imma", "share_of_atoms": 0.375, "formation_energy_eV_per_atom": -0.318, "structure_is_from": "the Materials Project"}, {"formula": "Ca28Ga11", "space_group": "Imm2", "share_of_atoms": 0.226, "formation_energy_eV_per_atom": -0.362, "structure_is_from": "the Materials Project"}], "energy_above_that_mixture_meV_per_atom": 36}, "notes_on_the_results": {"notes": ["Another structure of this formula, one from the Materials Project in space group Fm-3m, lies 4 meV per atom below the crystal, which counts as a tie, and has nearly the same volume.", "No lower state came from starting with parallel or opposed spins."]}, "run_times": {"relaxation_and_ground_state": ["The learned potential PET-MAD, first guess at the structure, which DFT may not use (4 atoms): 10 s on 4 vCPUs (AMD EPYC).", "r²SCAN single point, 9 runs: from 5 s (4 atoms, 320 k-points, light settings) to 12 s (8 atoms, 192 k-points, spin-polarised, light settings) on 4 vCPUs, summing to 78 s.", "r²SCAN relaxation (4 atoms, 350 k-points, 5 steps): 7 s on 4 vCPUs (Intel Xeon).", "r²SCAN relaxation (4 atoms, 2,106 k-points, 4 steps): 8 s on 16 vCPUs (AMD EPYC).", "r²SCAN single point with band energies (4 atoms, 448 k-points, bands at 228 k-points): 9 s on 4 vCPUs (Intel Xeon).", "Together these used 9.1 vCPU-minutes."]}}